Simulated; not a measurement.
{"subject": "Diffusion of Ag along the coincidence interface of Mo(110) with Ti-terminated TiN(111)", "series": ["Solutes and the host's own atoms diffusing along the coincidence interface of Mo(110) with Ti-terminated TiN(111), in which the moving element changes", "Diffusion of Ag along interfaces of Mo (bcc), in which the liner or cap changes"], "method": "Plane-wave PAW r²SCAN, at a cutoff of 510 eV, with no spin–orbit coupling, zero-point energy, tunnelling or entropy. The periodic cell has 175 sites and one defect, 7.7 Å from its images. Its size is fixed, as are the atoms at its second interface, 13.5 Å away through the Mo and 9.6 Å on the other side. The perfect crystal's cell has 128 sites, and meshes that are about as dense. A learned potential proposed the defect's forms and the hops between them, some of several atoms at once, from 4.5 Å into the Mo, where heights are negative, to 1.0 Å beyond the interface. The guest wasn't tried on the sites of the TiN or inside that, where it may lie lower. An optimiser of ours then relaxed on r²SCAN's forces the forms that might be lowest, and the forms and saddles of the lowest routes, aiming at 0.03 eV/Å, on 4 k-points and with a Gaussian smearing of 0.25 eV. Those runs had no spin. It passed by those of the host's hops that the potential, corrected by the case's DFT results, put about 0.3 eV or more under their route's top. Hops in which atoms pass from site to site in a ring round the cell were left out. Each relaxed hop was traced from end to end, in steps that move no atom by more than about 1 Å, so a short one may have no points but its ends and its top. No frequencies were calculated. Each energy is a single point on 24 k-points, with a search for lower electronic states, extrapolated from a smearing of 0.15 eV. There the program solves a few k-points and interpolates to the rest, and the search's trials take a coarser mesh. The other methods are such single points on r²SCAN's deciding structures, on 24 k-points, scaled to their own volume of Mo: PBEsol (480 eV, lengths × 0.9932) and RPBE (480 eV, lengths × 1.008). Lengths, charges and moments are r²SCAN's. A route is a chain of hops that carries Ag on without end, at least partly along the named direction, and its migration barrier is its highest point over that defect's lowest form. A guest and its vacancy or extra atom travel together, within about half the cell's width, so routes on which they part are left out. Each activation energy counts from the lowest state in its own cell, so where the interface binds the mover it can have a higher one than the crystal and still carry more. An activation energy adds the cost of forming that defect from the lowest state of Ag in the same cell, with the host's atoms taken from or given to the perfect crystal.", "known_errors": "In random cases without a gap, a second search, twice as hard and on another potential, changed the easiest direction's value by 0.03 eV on average (2% of the mean value), and by over 0.1 eV in 4 of 32, and the other direction's by 0.02 eV on average (1% of the mean value), and by over 0.1 eV in 3 of 32. In tests, mostly of metals' grain boundaries, a new search in a cell of about twice the area changed the easiest direction's value by 0.15 eV on average (8% of the mean value), and by over 0.1 eV in 7 of 12, and the other direction's by 0.13 eV on average (6% of the mean value), and by over 0.1 eV in 3 of 11. One ordered boundary or interface at 0 K isn't a real one, which is more disordered and has many routes.", "lab_check": "This sort missed its lab check, of activation energies along wires' interfaces. Differences between liners or caps were off by 0.39 eV, or 128% of their measured size. Real liners and caps are often amorphous, and ours are crystals.", "clean_interface": {"method": "r²SCAN", "surface_cells_of_wire_and_partner": [14, 13], "angle_between_their_shortest_lattice_vectors_deg": 0.8, "wire_strain_percent": 0, "partner_principal_strains_percent": [0.2, -2.7], "wire_thickness_A": 13.5, "partner_thickness_A": 9.7, "wire_atoms_in_a_full_layer": 14, "wire_atoms_added_at_the_interface": 0, "wires_outer_layers": [{"atoms": 14, "spacing_from_the_partners_first_layer_A": 2.35}], "pairs_across_the_interface": {"Mo-N": {"shortest_A": 3.59}, "Mo-Ti": {"shortest_A": 2.71, "within_3.77_A": {"pairs_per_nm2": 51.9, "mean_A": 3.07}}}, "work_of_separation_J_m2": 5.09, "work_of_parting_one_layer_within_the_wire_J_m2": 6.05, "found_by": "learned potentials' searches over translations and the number of the wire's atoms, with the lowest forms relaxed in r²SCAN. The orientation and termination were chosen, and the interface was kept sharp."}, "doubts": ["Some of these results are doubtful; see the notes after them."], "in_the_perfect_crystal": [{"defect": "Ag on a site", "searched": {"PET-MAD": {"starts": 5, "forms": 1}, "r²SCAN": {"forms": 1}}, "forms": [{"form": "A", "Ag": {"neighbours_A": {"Mo": [2.79, 2.79, 2.79, 2.79, 2.79, 2.79, 2.79, 2.79, 3.11, 3.11, 3.11, 3.11, 3.11, 3.12]}, "next_atom_beyond_those_A": 4.46, "Voronoi_volume_A3": 16.3, "from_the_nearest_Mo_site_A": 0.0, "Bader_charge_e": -0.61}, "over_the_lowest_form_eV": {"r²SCAN": 0.0}}], "lowest_form_over_the_lowest_state_of_Ag_here_eV": {"r²SCAN": 0.0, "PBEsol": 0.0, "RPBE": 0.0}}, {"defect": "Ag in place of Mo, with one Mo vacancy", "searched": {"PET-MAD": {"starts": 25, "forms": 6, "paths": 12}, "r²SCAN": {"forms": 2, "paths": 2}}, "forms": [{"form": "A", "Ag": {"neighbours_A": {"Mo": [2.73, 2.74, 2.74, 2.84, 2.84, 2.84, 2.98, 2.98, 2.98, 2.99, 3.27, 3.27, 3.27]}, "next_atom_beyond_those_A": 4.24, "Voronoi_volume_A3": 18.1, "from_the_nearest_Mo_site_A": 0.25, "Bader_charge_e": -0.57}, "emptiest_Mo_site_before_it_was_emptied": {"neighbours_A": {"Mo": [2.73, 2.73, 2.73, 2.73, 2.73, 2.73, 2.73, 2.73, 3.15, 3.15, 3.15, 3.15, 3.15, 3.15]}, "next_atom_beyond_those_A": 4.46, "Voronoi_volume_A3": 15.6}, "nearest_atom_to_that_site_now_A": 2.48, "Ag_to_that_A": 2.48, "over_the_lowest_form_eV": {"r²SCAN": 0.0}}, {"form": "B", "Ag": {"neighbours_A": {"Mo": [2.79, 2.79, 2.79, 2.79, 2.79, 2.79, 2.8, 2.8, 3.1, 3.1, 3.1, 3.11, 3.13, 3.13]}, "next_atom_beyond_those_A": 4.44, "Voronoi_volume_A3": 16.3, "from_the_nearest_Mo_site_A": 0.02, "Bader_charge_e": -0.6}, "emptiest_Mo_site_before_it_was_emptied": {"neighbours_A": {"Mo": [2.73, 2.73, 2.73, 2.73, 2.73, 2.73, 2.73, 2.73, 3.15, 3.15, 3.15, 3.15, 3.15, 3.15]}, "next_atom_beyond_those_A": 4.46, "Voronoi_volume_A3": 15.6}, "nearest_atom_to_that_site_now_A": 2.68, "Ag_to_that_A": 4.44, "over_the_lowest_form_eV": {"r²SCAN": 0.53}}], "lowest_form_over_the_lowest_state_of_Ag_here_eV": {"r²SCAN": 2.56, "PBEsol": 2.5, "RPBE": 2.28}, "main_hops": [{"hop": 1, "between_forms": ["A", "A"], "atoms_that_move_A": [["Ag", 2.23]], "Ag_at_the_top": {"neighbours_A": {"Mo": [2.7, 2.7, 2.7, 2.7, 2.7, 2.7]}, "next_atom_beyond_those_A": 3.37, "Voronoi_volume_A3": 19.8, "Bader_charge_e": -0.46}, "top_over_its_two_ends_eV": {"r²SCAN": [0.61, 0.61]}, "top_over_the_lowest_form_eV": {"r²SCAN": 0.61}}, {"hop": 2, "between_forms": ["A", "B"], "atoms_that_move_A": [["Mo", 2.67]], "Mo_at_the_top": {"neighbours_A": {"Mo": [2.64, 2.64, 2.65, 2.71, 2.71, 2.76, 3.19, 3.2], "Ag": [2.98]}, "next_atom_beyond_those_A": 3.61, "Voronoi_volume_A3": 18.9, "Bader_charge_e": 0.14}, "top_over_its_two_ends_eV": {"r²SCAN": [1.39, 0.87]}, "top_over_the_lowest_form_eV": {"r²SCAN": 1.39}}], "lowest_route_in_any_direction": {"hops_in_a_repeat": 7, "repeat_A": 2.74, "highest_hop": 2, "migration_barrier_eV": {"r²SCAN": 1.39, "PBEsol": 1.3, "RPBE": 1.25}}}, {"defect": "Ag as an interstitial, or on a site beside an interstitial Mo atom", "not_calculated": "The learned potential put this defect's forms, and any routes that it found, over 1 eV above another's."}], "at_the_interface": [{"defect": "Ag on a site", "searched": {"PET-MAD": {"starts": 44, "forms": 28}, "r²SCAN": {"forms": 9}}, "forms": [{"form": "A", "Ag": {"height_A": -1.08, "neighbours_A": {"Ti": [2.67, 2.95, 3.02], "Mo": [2.76, 2.78, 2.79, 2.82, 2.86, 2.88, 3.08, 3.16, 3.18, 3.2], "N": [3.43]}, "next_atom_beyond_those_A": 3.88, "Voronoi_volume_A3": 16.9, "from_the_nearest_Mo_site_A": 0.15, "Bader_charge_e": -0.87}, "over_the_lowest_form_eV": {"r²SCAN": 0.0}}, {"form": "B", "Ag": {"height_A": -1.08, "neighbours_A": {"Ti": [2.67, 2.94, 3.03], "Mo": [2.76, 2.79, 2.79, 2.82, 2.85, 2.88, 3.06, 3.17, 3.18, 3.18], "N": [3.43]}, "next_atom_beyond_those_A": 3.94, "Voronoi_volume_A3": 16.8, "from_the_nearest_Mo_site_A": 0.13, "Bader_charge_e": -0.87}, "over_the_lowest_form_eV": {"r²SCAN": 0.01}}, {"form": "C", "Ag": {"height_A": -1.05, "neighbours_A": {"Ti": [2.73, 2.77, 3.18], "Mo": [2.81, 2.82, 2.83, 2.83, 2.84, 2.89, 3.09, 3.15, 3.16, 3.24]}, "next_atom_beyond_those_A": 3.57, "Voronoi_volume_A3": 17.1, "from_the_nearest_Mo_site_A": 0.14, "Bader_charge_e": -0.91}, "over_the_lowest_form_eV": {"r²SCAN": 0.1}}], "lowest_form_over_the_lowest_state_of_Ag_here_eV": {"r²SCAN": 0.0, "PBEsol": 0.0, "RPBE": 0.0}}, {"defect": "Ag in place of Mo, with one Mo vacancy", "searched": {"PET-MAD": {"starts": 312, "forms": 288, "paths": 577}, "r²SCAN": {"forms": 26, "paths": 14, "further_tops_looked_at": 18}}, "forms": [{"form": "A", "Ag": {"height_A": -1.05, "neighbours_A": {"Ti": [2.68, 2.82, 3.34, 3.38], "Mo": [2.75, 2.79, 2.87, 2.93, 3.03, 3.04, 3.05, 3.34, 3.44], "N": [3.49]}, "next_atom_beyond_those_A": 4.03, "Voronoi_volume_A3": 19.3, "from_the_nearest_Mo_site_A": 0.28, "Bader_charge_e": -0.88}, "emptiest_Mo_site_before_it_was_emptied": {"height_A": -1.21, "neighbours_A": {"Mo": [2.68, 2.68, 2.69, 2.71, 2.74, 2.75, 3.12, 3.14, 3.19, 3.22], "Ti": [2.73, 3.05, 3.12]}, "next_atom_beyond_those_A": 3.61, "Voronoi_volume_A3": 16.2}, "nearest_atom_to_that_site_now_A": 2.45, "Ag_to_that_A": 2.45, "over_the_lowest_form_eV": {"r²SCAN": 0.0}}, {"form": "B", "Ag": {"height_A": -1.1, "neighbours_A": {"Ti": [2.71, 2.78, 3.39, 3.43], "Mo": [2.82, 2.82, 2.84, 2.84, 2.94, 3.06, 3.1, 3.22, 3.27], "N": [3.51]}, "next_atom_beyond_those_A": 4.12, "Voronoi_volume_A3": 18.7, "from_the_nearest_Mo_site_A": 0.15, "Bader_charge_e": -0.86}, "emptiest_Mo_site_before_it_was_emptied": {"height_A": -1.2, "neighbours_A": {"Mo": [2.66, 2.69, 2.71, 2.71, 2.73, 2.75, 3.13, 3.14, 3.15, 3.22], "Ti": [2.72, 3.0, 3.15]}, "next_atom_beyond_those_A": 3.6, "Voronoi_volume_A3": 16.1}, "nearest_atom_to_that_site_now_A": 2.6, "Ag_to_that_A": 2.61, "over_the_lowest_form_eV": {"r²SCAN": 0.02}}, {"form": "C", "Ag": {"height_A": -1.09, "neighbours_A": {"Ti": [2.75, 2.75, 3.21], "Mo": [2.8, 2.82, 2.82, 2.87, 2.98, 3.05, 3.06, 3.27, 3.28]}, "next_atom_beyond_those_A": 3.46, "Voronoi_volume_A3": 18.8, "from_the_nearest_Mo_site_A": 0.2, "Bader_charge_e": -0.84}, "emptiest_Mo_site_before_it_was_emptied": {"height_A": -1.18, "neighbours_A": {"Mo": [2.67, 2.71, 2.72, 2.72, 2.74, 2.76, 3.12, 3.13, 3.16, 3.19], "Ti": [2.71, 2.9, 3.24]}, "next_atom_beyond_those_A": 3.59, "Voronoi_volume_A3": 16.1}, "nearest_atom_to_that_site_now_A": 2.55, "Ag_to_that_A": 2.55, "over_the_lowest_form_eV": {"r²SCAN": 0.05}}, {"form": "D", "Ag": {"height_A": -1.08, "neighbours_A": {"Ti": [2.74, 2.8, 3.06], "Mo": [2.78, 2.78, 2.81, 2.9, 3.01, 3.01, 3.05, 3.29, 3.31], "N": [3.42]}, "next_atom_beyond_those_A": 3.82, "Voronoi_volume_A3": 18.7, "from_the_nearest_Mo_site_A": 0.25, "Bader_charge_e": -0.84}, "emptiest_Mo_site_before_it_was_emptied": {"height_A": -1.17, "neighbours_A": {"Mo": [2.68, 2.71, 2.72, 2.74, 2.75, 2.76, 3.09, 3.13, 3.15, 3.17], "Ti": [2.71, 2.83, 3.32]}, "next_atom_beyond_those_A": 3.59, "Voronoi_volume_A3": 16.0}, "nearest_atom_to_that_site_now_A": 2.5, "Ag_to_that_A": 2.5, "over_the_lowest_form_eV": {"r²SCAN": 0.11}}, {"form": "E", "Ag": {"height_A": -1.1, "neighbours_A": {"Ti": [2.63, 2.94, 3.16], "Mo": [2.8, 2.81, 2.81, 2.84, 2.86, 3.05, 3.08, 3.1, 3.26], "N": [3.47]}, "next_atom_beyond_those_A": 3.82, "Voronoi_volume_A3": 18.6, "from_the_nearest_Mo_site_A": 0.18, "Bader_charge_e": -0.85}, "emptiest_Mo_site_before_it_was_emptied": {"height_A": -1.17, "neighbours_A": {"Mo": [2.7, 2.72, 2.73, 2.73, 2.76, 2.77, 3.13, 3.16, 3.19, 3.22], "Ti": [2.78, 2.85]}, "next_atom_beyond_those_A": 3.43, "Voronoi_volume_A3": 16.5}, "nearest_atom_to_that_site_now_A": 2.49, "Ag_to_that_A": 2.63, "over_the_lowest_form_eV": {"r²SCAN": 0.23}}, {"form": "F", "Ag": {"height_A": -1.1, "neighbours_A": {"Ti": [2.69, 2.93, 3.07], "Mo": [2.74, 2.79, 2.81, 2.82, 2.86, 2.87, 3.11, 3.16, 3.18], "N": [3.45]}, "next_atom_beyond_those_A": 3.82, "Voronoi_volume_A3": 17.3, "from_the_nearest_Mo_site_A": 0.12, "Bader_charge_e": -0.96}, "emptiest_Mo_site_before_it_was_emptied": {"height_A": -3.39, "neighbours_A": {"Mo": [2.66, 2.72, 2.72, 2.73, 2.73, 2.73, 2.74, 2.76, 3.12, 3.14, 3.14, 3.14, 3.15, 3.15]}, "next_atom_beyond_those_A": 4.38, "Voronoi_volume_A3": 15.5}, "nearest_atom_to_that_site_now_A": 2.61, "Ag_to_that_A": 3.18, "over_the_lowest_form_eV": {"r²SCAN": 0.92}}], "main_hops": [{"hop": 1, "between_forms": ["E", "B"], "atoms_that_move_A": [["Ag", 2.51]], "Ag_at_the_top": {"height_A": -1.1, "neighbours_A": {"Ti": [2.52], "Mo": [2.69, 2.71, 2.78, 2.8]}, "next_atom_beyond_those_A": 3.19, "Voronoi_volume_A3": 20.5, "Bader_charge_e": -0.68}, "top_over_its_two_ends_eV": {"r²SCAN": [0.72, 0.93]}, "top_over_the_lowest_form_eV": {"r²SCAN": 0.95}}, {"hop": 2, "between_forms": ["B", "one that isn't listed"], "atoms_that_move_A": [["Mo", 2.65]], "Mo_at_the_top": {"height_A": -2.0, "neighbours_A": {"Mo": [2.59, 2.64, 2.7, 2.71, 2.76], "Ag": [2.72]}, "next_atom_beyond_those_A": 3.11, "Voronoi_volume_A3": 19.2, "Bader_charge_e": 0.04}, "top_over_the_lowest_form_eV": {"r²SCAN": 1.52}}, {"hop": 3, "between_forms": ["one that isn't listed", "one that isn't listed"], "atoms_that_move_A": [["Mo", 2.7]], "Mo_at_the_top": {"height_A": -2.43, "neighbours_A": {"Mo": [2.63, 2.63, 2.68, 2.68, 2.75], "Ag": [2.73]}, "next_atom_beyond_those_A": 3.22, "Voronoi_volume_A3": 19.4, "Bader_charge_e": 0.16}, "top_over_the_lowest_form_eV": {"r²SCAN": 1.54}}, {"hop": 4, "between_forms": ["one that isn't listed", "C"], "atoms_that_move_A": [["Mo", 2.67]], "Mo_at_the_top": {"height_A": -1.97, "neighbours_A": {"Mo": [2.62, 2.62, 2.7, 2.71, 2.72], "Ag": [2.71]}, "next_atom_beyond_those_A": 3.11, "Voronoi_volume_A3": 19.1, "Bader_charge_e": 0.03}, "top_over_the_lowest_form_eV": {"r²SCAN": 1.55}}, {"hop": 5, "between_forms": ["F", "D"], "atoms_that_move_A": [["Mo", 2.67]], "Mo_at_the_top": {"height_A": -1.98, "neighbours_A": {"Mo": [2.61, 2.65, 2.65, 2.71, 2.73], "Ag": [2.7]}, "next_atom_beyond_those_A": 3.11, "Voronoi_volume_A3": 19.0, "Bader_charge_e": 0.05}, "top_over_its_two_ends_eV": {"r²SCAN": [0.66, 1.47]}, "top_over_the_lowest_form_eV": {"r²SCAN": 1.58}}], "lowest_route_along_[-111]": {"hops_in_a_repeat": 16, "repeat_A": {"[-111]": 7.28, "[1-12]": 2.57}, "highest_hop": 5, "migration_barrier_eV": {"r²SCAN": 1.58, "PBEsol": 1.41, "RPBE": 1.41}}, "lowest_route_along_[1-12]": {"hops_in_a_repeat": 16, "repeat_A": {"[-111]": 7.28, "[1-12]": 2.57}, "highest_hop": 5, "migration_barrier_eV": {"r²SCAN": 1.58, "PBEsol": 1.41, "RPBE": 1.41}}}, {"defect": "Ag as an interstitial, or on a site beside an interstitial Mo atom", "searched": {"PET-MAD": {"starts": 334, "forms": 134, "paths": 1148}, "r²SCAN": {"forms": 39, "paths": 33, "further_tops_looked_at": 42}}, "forms": [{"form": "A", "Ag": {"height_A": -0.46, "neighbours_A": {"Mo": [2.39, 2.4, 2.55, 2.58], "Ti": [2.42, 2.44]}, "next_atom_beyond_those_A": 2.94, "Voronoi_volume_A3": 13.7, "from_the_nearest_Mo_site_A": 1.71, "Bader_charge_e": -1.28}, "over_the_lowest_form_eV": {"r²SCAN": 0.0}}, {"form": "B", "Ag": {"height_A": -0.48, "neighbours_A": {"Mo": [2.38, 2.42, 2.52, 2.6], "Ti": [2.41, 2.47]}, "next_atom_beyond_those_A": 2.93, "Voronoi_volume_A3": 13.7, "from_the_nearest_Mo_site_A": 1.56, "Bader_charge_e": -1.27}, "host_atoms_well_off_their_sites": 1, "over_the_lowest_form_eV": {"r²SCAN": 0.04}}, {"form": "C", "Ag": {"height_A": -1.05, "neighbours_A": {"Mo": [2.7, 2.73, 2.74, 2.83, 2.88, 2.89, 2.95, 3.0, 3.23, 3.26], "Ti": [2.74, 2.86, 2.97], "N": [3.4]}, "next_atom_beyond_those_A": 3.98, "Voronoi_volume_A3": 16.5, "from_the_nearest_Mo_site_A": 0.23, "Bader_charge_e": -0.85}, "Mo_atom_farthest_off_a_site": {"height_A": -0.82, "neighbours_A": {"Mo": [2.33, 2.36, 2.39, 2.52, 2.65], "Ti": [2.52, 2.72]}, "next_atom_beyond_those_A": 3.1, "Voronoi_volume_A3": 13.8, "from_the_nearest_Mo_site_A": 1.63}, "Ag_to_that_A": 4.91, "host_atoms_well_off_their_sites": 1, "over_the_lowest_form_eV": {"r²SCAN": 0.2}}, {"form": "D", "Ag": {"height_A": -1.08, "neighbours_A": {"Ti": [2.66, 2.96, 3.15], "Mo": [2.66, 2.68, 2.74, 2.79, 2.97, 2.97, 2.98, 3.09]}, "next_atom_beyond_those_A": 3.39, "Voronoi_volume_A3": 16.9, "from_the_nearest_Mo_site_A": 0.35, "Bader_charge_e": -0.79}, "Mo_atom_farthest_off_a_site": {"height_A": -1.04, "neighbours_A": {"Mo": [2.24, 2.32, 2.47, 2.65], "Ti": [2.7]}, "next_atom_beyond_those_A": 2.87, "Voronoi_volume_A3": 14.4, "from_the_nearest_Mo_site_A": 1.24}, "Ag_to_that_A": 2.97, "host_atoms_well_off_their_sites": 2, "over_the_lowest_form_eV": {"r²SCAN": 0.21}}, {"form": "E", "Ag": {"height_A": -1.1, "neighbours_A": {"Ti": [2.69, 2.93, 3.22], "Mo": [2.69, 2.71, 2.76, 2.82, 2.92, 2.96, 2.99, 3.13]}, "next_atom_beyond_those_A": 3.36, "Voronoi_volume_A3": 17.1, "from_the_nearest_Mo_site_A": 0.21, "Bader_charge_e": -0.78}, "Mo_atom_farthest_off_a_site": {"height_A": -1.18, "neighbours_A": {"Mo": [2.25, 2.31, 2.56, 2.59]}, "next_atom_beyond_those_A": 2.88, "Voronoi_volume_A3": 14.8, "from_the_nearest_Mo_site_A": 1.2}, "Ag_to_that_A": 2.99, "host_atoms_well_off_their_sites": 2, "over_the_lowest_form_eV": {"r²SCAN": 0.26}}, {"form": "F", "Ag": {"height_A": -0.54, "neighbours_A": {"Mo": [2.37, 2.46, 2.47, 2.64], "Ti": [2.42, 2.52]}, "next_atom_beyond_those_A": 2.91, "Voronoi_volume_A3": 14.1, "from_the_nearest_Mo_site_A": 1.3, "Bader_charge_e": -1.22}, "host_atoms_well_off_their_sites": 1, "over_the_lowest_form_eV": {"r²SCAN": 0.45}}], "lowest_form_over_the_lowest_state_of_Ag_here_eV": {"r²SCAN": 4.59, "PBEsol": 4.6, "RPBE": 4.41}, "main_hops": [{"hop": 1, "between_forms": ["one that isn't listed", "one that isn't listed"], "atoms_that_move_A": [["Mo", 2.1], ["Mo", 1.5], ["Ag", 1.44], ["Mo", 0.86]], "Ag_at_the_top": {"height_A": -0.86, "neighbours_A": {"Mo": [2.45, 2.48, 2.56, 2.78, 2.83, 2.93], "Ti": [2.55, 2.85, 2.89]}, "next_atom_beyond_those_A": 3.21, "Voronoi_volume_A3": 15.3, "Bader_charge_e": -1.01}, "top_over_the_lowest_form_eV": {"r²SCAN": 0.68}}, {"hop": 2, "between_forms": ["C", "B"], "atoms_that_move_A": [["Mo", 2.6], ["Ag", 2.26], ["Mo", 1.63]], "Ag_at_the_top": {"height_A": -0.93, "neighbours_A": {"Mo": [2.44, 2.54, 2.7, 2.72, 2.77, 3.04], "Ti": [2.68, 2.75, 2.98]}, "next_atom_beyond_those_A": 3.24, "Voronoi_volume_A3": 15.9, "Bader_charge_e": -0.94}, "top_over_its_two_ends_eV": {"r²SCAN": [0.49, 0.64]}, "top_over_the_lowest_form_eV": {"r²SCAN": 0.68}}, {"hop": 3, "between_forms": ["F", "E"], "atoms_that_move_A": [["Mo", 2.05], ["Mo", 1.38], ["Ag", 1.35]], "Ag_at_the_top": {"height_A": -0.86, "neighbours_A": {"Mo": [2.45, 2.46, 2.56, 2.78, 2.83, 2.89], "Ti": [2.58, 2.79, 2.88]}, "next_atom_beyond_those_A": 3.19, "Voronoi_volume_A3": 15.1, "Bader_charge_e": -1.01}, "top_over_its_two_ends_eV": {"r²SCAN": [0.28, 0.47]}, "top_over_the_lowest_form_eV": {"r²SCAN": 0.74}}, {"hop": 4, "between_forms": ["D", "C"], "atoms_that_move_A": [["Mo", 1.8], ["Mo", 1.53], ["Mo", 1.2], ["Mo", 1.13]], "Mo_at_the_top": {"height_A": -1.19, "neighbours_A": {"Mo": [2.27, 2.35, 2.54, 2.79], "Ag": [2.64], "Ti": [2.88]}, "next_atom_beyond_those_A": 2.94, "Voronoi_volume_A3": 14.9, "Bader_charge_e": -0.32}, "top_over_its_two_ends_eV": {"r²SCAN": [0.56, 0.58]}, "top_over_the_lowest_form_eV": {"r²SCAN": 0.78}}], "lowest_route_along_[-111]": {"hops_in_a_repeat": 13, "repeat_A": {"[-111]": 7.28, "[1-12]": 2.57}, "highest_hop": 4, "migration_barrier_eV": {"r²SCAN": 0.78, "PBEsol": 0.74, "RPBE": 0.71}}, "lowest_route_along_[1-12]": {"hops_in_a_repeat": 13, "repeat_A": {"[-111]": 7.28, "[1-12]": 2.57}, "highest_hop": 4, "migration_barrier_eV": {"r²SCAN": 0.78, "PBEsol": 0.74, "RPBE": 0.71}}}], "result": {"in the perfect crystal": {"carried_in_r²SCAN_by": "Ag in place of Mo, with one Mo vacancy", "activation_energy_eV": {"r²SCAN": 3.96, "PBEsol": 3.8, "RPBE": 3.53}}, "along [-111]": {"carried_in_r²SCAN_by": "Ag in place of Mo, with one Mo vacancy", "activation_energy_eV": {"r²SCAN": 3.92, "PBEsol": 3.75, "RPBE": 3.49}}, "along [1-12]": {"carried_in_r²SCAN_by": "Ag in place of Mo, with one Mo vacancy", "activation_energy_eV": {"r²SCAN": 3.92, "PBEsol": 3.75, "RPBE": 3.49}}, "segregation_energy_eV_negative_if_bound": {"r²SCAN": -0.69, "PBEsol": -0.67, "RPBE": -0.65}, "easiest_top_over_the_lowest_state_in_the_perfect_crystal_eV": {"r²SCAN": 3.23, "PBEsol": 3.07, "RPBE": 2.83}, "easiest_direction_less_the_perfect_crystal_eV": {"r²SCAN": -0.04, "PBEsol": -0.05, "RPBE": -0.04}, "agreement": "In r²SCAN, PBEsol and RPBE the difference is within 0.05 eV of zero.", "with_the_segregation_energy_counted": {"about": "That difference plus the segregation energy is the change in the activation energy of the flux of Ag, while it's dilute and in equilibrium with the perfect crystal. A strongly bound one soon fills its sites, and then gains less.", "easiest_direction_less_the_perfect_crystal_eV": {"r²SCAN": -0.73, "PBEsol": -0.73, "RPBE": -0.7}, "agreement": "The methods agree on the sign. In r²SCAN, PBEsol and RPBE that flux has a lower activation energy along the interface. They span 0.03 eV, or 4% of the largest."}, "log10_rates": {"about": "The common logarithm of (kT/h) exp(−E/kT), per second, with that activation energy as E. The prefactor is assumed, and entropies and correlation are left out, so it may be off by a few powers of ten.", "at_100_C": {"easiest direction": {"r²SCAN": -40.1, "PBEsol": -37.8, "RPBE": -34.2, "spread": 5.9}, "perfect crystal": {"r²SCAN": -40.6, "PBEsol": -38.4, "RPBE": -34.8, "spread": 5.8}}, "at_400_C": {"easiest direction": {"r²SCAN": -16.2, "PBEsol": -14.9, "RPBE": -13.0, "spread": 3.2}, "perfect crystal": {"r²SCAN": -16.5, "PBEsol": -15.3, "RPBE": -13.3, "spread": 3.2}}}}, "structures": {"of": "Ag in place of Mo, with one Mo vacancy, at the interface, relaxed in r²SCAN", "cell_A": [[7.2762, 2.5725, 0.0], [-1.819, 12.8626, 0.0], [1.4082, 1.3979, 23.1221]], "interface_at_z_A": 11.56, "symbols": "N N N N N N N N N N N N N Ti Ti Ti Ti Ti Ti Ti Ti Ti Ti Ti Ti Ti Mo Mo Mo Mo Mo Mo Mo Mo Mo Mo Mo Mo Mo Mo Ti Ti Ti Ti Ti Ti Ti Ti Ti Ti Ti Ti Ti N N N N N N N N N N N N N Ti Ti Ti Ti Ti Ti Ti Ti Ti Ti Ti Ti Ti N N N N N N N N N N N N N Ti Ti Ti Ti Ti Ti Ti Ti Ti Ti Ti Ti Ti Mo Mo Mo Mo Mo Mo Mo Mo Mo Mo Mo Mo Mo Mo Mo Mo Mo Mo Mo Mo Mo Mo Mo Mo Mo Mo Mo Mo Mo Mo Mo Mo Mo Mo Mo Mo Mo Mo Mo Mo Mo Mo Mo Mo Mo Mo Mo Mo Mo Mo Mo Mo Mo Mo Mo Mo Mo Mo Mo Mo Mo Mo Mo Mo Mo Mo Mo Mo Ag", "lowest_form_A": [[0.02, 13.75, 18.85], [1.5, 11.16, 18.86], [6.19, 3.46, 18.85], [5.85, 13.73, 18.86], [7.36, 11.15, 18.87], [1.68, 6.02, 18.86], [2.94, 13.74, 18.85], [4.42, 11.15, 18.86], [5.99, 8.58, 18.86], [7.6, 6.03, 18.85], [3.03, 8.58, 18.87], [4.64, 6.02, 18.85], [3.26, 3.46, 18.85], [1.85, 2.61, 20.04], [1.47, 12.88, 20.05], [6.18, 5.19, 20.03], [5.85, 15.46, 20.05], [-0.0, 10.3, 20.05], [1.55, 7.74, 20.03], [4.77, 2.6, 20.05], [4.37, 12.88, 20.05], [5.86, 10.31, 20.04], [7.5, 7.76, 20.02], [2.92, 10.3, 20.05], [4.52, 7.74, 20.02], [3.21, 5.19, 20.02], [-0.44, 14.19, 22.39], [3.23, 3.9, 22.43], [2.43, 6.52, 22.39], [1.53, 9.12, 22.4], [0.56, 11.66, 22.37], [5.93, 3.9, 22.41], [5.13, 6.5, 22.4], [4.26, 9.12, 22.4], [3.32, 11.68, 22.38], [2.31, 14.2, 22.38], [7.82, 6.48, 22.42], [6.98, 9.1, 22.39], [6.07, 11.69, 22.39], [5.07, 14.22, 22.37], [4.37, 12.94, 12.77], [5.99, 10.27, 12.77], [1.4, 12.91, 12.72], [2.98, 10.3, 12.68], [4.66, 7.75, 12.74], [6.18, 5.18, 12.73], [0.05, 10.32, 12.75], [1.69, 7.74, 12.74], [3.27, 5.18, 12.72], [4.7, 2.6, 12.72], [0.34, 5.17, 12.73], [1.8, 2.6, 12.73], [5.79, 15.48, 12.73], [2.94, 12.04, 13.85], [4.51, 9.48, 13.9], [0.01, 12.03, 13.93], [1.58, 9.47, 13.9], [3.17, 6.91, 13.91], [4.69, 4.33, 13.92], [5.89, 12.04, 13.9], [0.21, 6.9, 13.91], [1.77, 4.33, 13.92], [3.25, 1.74, 13.93], [6.11, 6.91, 13.91], [7.61, 4.32, 13.93], [4.36, 14.61, 13.94], [2.9, 13.74, 15.12], [4.45, 11.18, 15.1], [-0.02, 13.75, 15.13], [1.53, 11.18, 15.11], [3.09, 8.62, 15.12], [4.63, 6.05, 15.13], [5.85, 13.74, 15.13], [0.13, 8.62, 15.12], [1.69, 6.05, 15.13], [3.22, 3.47, 15.13], [6.03, 8.61, 15.14], [7.57, 6.04, 15.13], [6.15, 3.46, 15.13], [1.48, 12.89, 16.39], [3.01, 10.32, 16.38], [5.83, 15.46, 16.39], [0.07, 10.32, 16.39], [1.63, 7.75, 16.38], [3.19, 5.17, 16.38], [4.4, 12.88, 16.39], [5.95, 10.32, 16.38], [7.53, 7.75, 16.38], [1.79, 2.6, 16.38], [4.57, 7.74, 16.38], [6.13, 5.17, 16.38], [4.72, 2.6, 16.39], [1.47, 14.6, 17.65], [2.98, 12.02, 17.64], [7.63, 4.32, 17.66], [0.05, 12.02, 17.65], [1.56, 9.44, 17.64], [3.12, 6.88, 17.64], [4.4, 14.6, 17.65], [5.9, 12.01, 17.65], [7.45, 9.44, 17.64], [1.75, 4.31, 17.65], [4.5, 9.44, 17.64], [6.07, 6.88, 17.64], [4.69, 4.32, 17.65], [4.6, 14.11, 1.48], [0.96, 1.24, 1.5], [0.06, 3.82, 1.53], [6.45, 8.96, 1.5], [5.52, 11.55, 1.47], [1.87, 14.1, 1.49], [2.78, 3.81, 1.52], [1.9, 6.39, 1.51], [0.98, 8.97, 1.48], [0.06, 11.54, 1.47], [5.51, 3.81, 1.51], [4.62, 6.39, 1.53], [3.72, 8.97, 1.49], [2.79, 11.54, 1.47], [3.7, 12.82, 3.72], [5.52, 15.39, 3.72], [6.44, 5.1, 3.74], [5.52, 7.68, 3.73], [4.62, 10.25, 3.72], [0.97, 12.82, 3.71], [1.89, 2.52, 3.73], [0.97, 5.1, 3.73], [0.06, 7.67, 3.71], [-0.84, 10.25, 3.72], [4.62, 2.52, 3.73], [3.71, 5.1, 3.74], [2.79, 7.68, 3.72], [1.89, 10.25, 3.72], [2.8, 11.54, 5.96], [4.62, 14.09, 5.98], [5.53, 3.8, 5.98], [4.62, 6.38, 5.96], [3.7, 8.96, 5.94], [0.07, 11.53, 5.96], [0.99, 1.23, 5.98], [0.07, 3.81, 5.96], [6.44, 8.96, 5.96], [5.52, 11.53, 5.94], [1.9, 14.09, 5.97], [2.8, 3.81, 5.96], [1.88, 6.39, 5.96], [0.98, 8.97, 5.95], [1.92, 10.24, 8.18], [3.75, 12.8, 8.21], [4.64, 2.52, 8.2], [3.7, 5.09, 8.2], [2.78, 7.66, 8.16], [-0.82, 10.26, 8.17], [5.56, 15.4, 8.2], [6.44, 5.09, 8.2], [5.51, 7.66, 8.17], [4.6, 10.22, 8.13], [1.04, 12.8, 8.22], [1.9, 2.52, 8.2], [0.97, 5.08, 8.18], [0.03, 7.68, 8.18], [1.03, 8.98, 10.35], [2.0, 14.11, 10.38], [2.8, 3.8, 10.41], [1.82, 6.35, 10.38], [4.72, 14.21, 10.38], [5.56, 3.82, 10.42], [4.54, 6.36, 10.39], [3.66, 8.93, 10.37], [0.2, 11.58, 10.37], [1.06, 1.26, 10.41], [7.31, 6.35, 10.4], [6.41, 8.88, 10.38], [5.26, 11.52, 10.51]], "top_of_the_easiest_route_A": [[0.02, 13.75, 18.85], [1.5, 11.16, 18.86], [6.19, 3.46, 18.85], [5.85, 13.73, 18.86], [7.36, 11.15, 18.87], [1.68, 6.02, 18.86], [2.94, 13.74, 18.85], [4.42, 11.15, 18.86], [5.99, 8.58, 18.86], [7.6, 6.03, 18.85], [3.03, 8.58, 18.87], [4.64, 6.02, 18.85], [3.26, 3.46, 18.85], [1.85, 2.61, 20.04], [1.47, 12.88, 20.05], [6.18, 5.19, 20.03], [5.85, 15.46, 20.05], [-0.0, 10.3, 20.05], [1.55, 7.74, 20.03], [4.77, 2.6, 20.05], [4.37, 12.88, 20.05], [5.86, 10.31, 20.04], [7.5, 7.76, 20.02], [2.92, 10.3, 20.05], [4.52, 7.74, 20.02], [3.21, 5.19, 20.02], [-0.44, 14.19, 22.39], [3.23, 3.9, 22.43], [2.43, 6.52, 22.39], [1.53, 9.12, 22.4], [0.56, 11.66, 22.37], [5.93, 3.9, 22.41], [5.13, 6.5, 22.4], [4.26, 9.12, 22.4], [3.32, 11.68, 22.38], [2.31, 14.2, 22.38], [7.82, 6.48, 22.42], [6.98, 9.1, 22.39], [6.07, 11.69, 22.39], [5.07, 14.22, 22.37], [4.43, 12.85, 12.79], [6.01, 10.3, 12.75], [1.42, 12.87, 12.67], [3.04, 10.24, 12.8], [4.68, 7.73, 12.74], [6.18, 5.16, 12.71], [0.06, 10.28, 12.76], [1.71, 7.72, 12.75], [3.27, 5.15, 12.7], [4.71, 2.58, 12.7], [0.34, 5.17, 12.73], [1.78, 2.6, 12.71], [5.79, 15.44, 12.72], [2.95, 12.01, 13.88], [4.55, 9.45, 13.93], [0.04, 12.02, 13.91], [1.58, 9.45, 13.94], [3.18, 6.88, 13.91], [4.7, 4.29, 13.9], [5.92, 12.01, 13.95], [0.23, 6.89, 13.92], [1.77, 4.31, 13.91], [3.26, 1.72, 13.86], [6.12, 6.89, 13.91], [7.61, 4.3, 13.92], [4.37, 14.58, 13.92], [2.92, 13.72, 15.1], [4.47, 11.16, 15.14], [0.0, 13.74, 15.1], [1.53, 11.17, 15.12], [3.09, 8.59, 15.15], [4.64, 6.02, 15.12], [5.87, 13.74, 15.13], [0.14, 8.6, 15.14], [1.71, 6.02, 15.13], [3.23, 3.44, 15.1], [6.04, 8.61, 15.13], [7.57, 6.03, 15.12], [6.16, 3.44, 15.12], [1.48, 12.88, 16.38], [3.01, 10.3, 16.4], [5.83, 15.46, 16.39], [0.08, 10.31, 16.4], [1.63, 7.73, 16.39], [3.2, 5.16, 16.38], [4.41, 12.88, 16.39], [5.96, 10.3, 16.4], [7.53, 7.73, 16.38], [1.8, 2.59, 16.38], [4.59, 7.73, 16.39], [6.14, 5.16, 16.38], [4.72, 2.59, 16.38], [1.47, 14.6, 17.65], [2.98, 12.02, 17.65], [7.63, 4.31, 17.65], [0.05, 12.02, 17.65], [1.56, 9.44, 17.65], [3.12, 6.87, 17.64], [4.4, 14.59, 17.65], [5.9, 12.01, 17.65], [7.45, 9.44, 17.64], [1.75, 4.31, 17.64], [4.5, 9.43, 17.65], [6.08, 6.87, 17.64], [4.69, 4.31, 17.65], [4.59, 14.12, 1.48], [0.95, 1.25, 1.5], [0.05, 3.83, 1.53], [6.44, 8.98, 1.5], [5.52, 11.56, 1.47], [1.86, 14.11, 1.49], [2.78, 3.83, 1.52], [1.89, 6.41, 1.51], [0.97, 8.99, 1.48], [0.05, 11.55, 1.48], [5.5, 3.83, 1.5], [4.61, 6.41, 1.53], [3.71, 8.98, 1.48], [2.78, 11.56, 1.47], [3.69, 12.85, 3.72], [5.51, 15.42, 3.72], [6.43, 5.12, 3.73], [5.51, 7.71, 3.72], [4.6, 10.29, 3.72], [0.96, 12.85, 3.72], [1.88, 2.55, 3.73], [0.96, 5.14, 3.73], [0.06, 7.71, 3.72], [-0.85, 10.28, 3.72], [4.6, 2.55, 3.74], [3.7, 5.13, 3.73], [2.78, 7.71, 3.72], [1.88, 10.28, 3.71], [2.76, 11.59, 5.96], [4.62, 14.15, 5.94], [5.52, 3.85, 5.96], [4.59, 6.43, 5.96], [3.69, 9.02, 5.96], [0.06, 11.58, 5.94], [0.98, 1.27, 5.97], [0.04, 3.86, 5.94], [6.41, 9.01, 5.96], [5.51, 11.58, 5.95], [1.86, 14.12, 6.0], [2.78, 3.85, 5.95], [1.87, 6.43, 5.95], [0.96, 9.01, 5.94], [1.86, 10.38, 8.16], [3.73, 12.91, 8.15], [4.64, 2.62, 8.12], [3.67, 5.14, 8.18], [2.76, 7.73, 8.16], [-0.82, 10.31, 8.15], [5.58, 15.44, 8.19], [6.4, 5.15, 8.18], [5.5, 7.72, 8.16], [4.58, 10.32, 8.19], [1.85, 2.61, 8.17], [0.94, 5.15, 8.17], [0.06, 7.73, 8.15], [1.0, 9.05, 10.39], [1.57, 13.72, 9.58], [2.74, 3.79, 10.37], [1.8, 6.36, 10.37], [5.66, 11.65, 10.37], [4.59, 14.12, 10.38], [5.47, 3.78, 10.39], [4.54, 6.36, 10.38], [3.7, 8.88, 10.4], [0.06, 11.68, 10.32], [0.9, 1.29, 10.4], [7.25, 6.39, 10.39], [6.38, 8.97, 10.38], [2.91, 11.57, 10.54]]}, "notes_on_the_results": {"doubts": ["For Ag as an interstitial, or on a site beside an interstitial Mo atom, at the interface: in this narrow cell it can travel through its periodic image, by a closed row of displaced atoms or by leaving a part of itself behind, which is no lone defect's route. Such forms, and the hops whose proposed paths do so, were set aside. "]}, "run_times": ["search for forms and paths on the learned potential PET-MAD, 42 runs (127 to 176 atoms): 2 to 4,247 s each on 8 vCPUs (AMD EPYC, Intel Xeon).", "search for forms and paths on the learned potential PET-MAD, 3 runs (174 to 176 atoms): 2,425 to 5,044 s each on 16 vCPUs (AMD EPYC, Intel Xeon).", "force constants on the learned potential PET-MAD, from which DFT's optimiser starts, 41 runs (174 to 176 atoms): 32 to 359 s each on 8 vCPUs (AMD EPYC, Intel Xeon).", "r²SCAN relaxations of forms, paths and saddles in the DFT code, 49 runs (174 to 176 atoms): 21 to 391 s each on one H100.", "r²SCAN single point, with a search for lower electronic states, in the DFT code, 29 runs (127 to 176 atoms): 34 to 72 s each on one H100.", "PBEsol stresses of the perfect crystal, for its lattice, in the DFT code (1 atoms): 5 s on 16 vCPUs (AMD EPYC).", "PBEsol single point, with a search for lower electronic states, in the DFT code, 13 runs (127 to 176 atoms): 28 to 37 s each on one H100.", "RPBE stresses of the perfect crystal, for its lattice, in the DFT code (1 atoms): 4 s on 16 vCPUs (AMD EPYC).", "RPBE single point, with a search for lower electronic states, in the DFT code, 13 runs (127 to 176 atoms): 19 to 38 s each on one H100.", "r²SCAN single point, with a search for lower electronic states, in the DFT code (175 atoms): 56 s on one H200.", "PBEsol single point, with a search for lower electronic states, in the DFT code (175 atoms): 27 s on one H200.", "RPBE single point, with a search for lower electronic states, in the DFT code (175 atoms): 27 s on one H200.", "r²SCAN relaxations of forms, paths and saddles in the DFT code, 5 runs (127 to 128 atoms): 479 to 2,177 s each on 8 vCPUs (AMD EPYC 9755).", "r²SCAN single point, with a search for lower electronic states, in the DFT code (128 atoms): 387 s on 16 vCPUs (AMD EPYC).", "PBEsol single point, with a search for lower electronic states, in the DFT code (128 atoms): 217 s on 16 vCPUs (AMD EPYC).", "RPBE single point, with a search for lower electronic states, in the DFT code (128 atoms): 160 s on 16 vCPUs (AMD EPYC)."]}